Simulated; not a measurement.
{"formula": "MnIr3", "space_group": "I4/mmm", "property": "magnetic moments under pressure", "method": {"name": "r²SCAN, from cells of slightly less and more volume with the shape and atoms relaxed, at 0 K", "program": "dft", "known_error": "In our tests of r²SCAN on three strongly magnetic metals, the net moment's fall with pressure was within 12% of the measured one in two of them, but three times too small in YFe₂, and in 29 crystals whose d ln m/d ln V was 1 or more, another meta-GGA found no magnetic order in half, and typically differed by a factor of two in the rest."}, "notes": ["The values leave out spin–orbit coupling.", "The remaining notes are on the crystal's structure and ground state.", "r²SCAN can give a metal moments that are too large, or that the real one lacks, and can choose the wrong order."], "structure": {"cell": {"a": 3.809, "c": 15.359}, "sites": [["Mn", "4e", 0, 0, 0.1237], ["Ir", "4c", 0, 0.5, 0], ["Ir", "4d", 0, 0.5, 0.25], ["Ir", "4e", 0, 0, 0.3744]], "relaxed_in": "r²SCAN", "starting_structure": "a calculated one from the Alexandria database"}, "values": {"log_moment_slope_with_log_volume": 1.07, "hydrostatic_bulk_modulus_GPa": 287}, "ground_state": {"method": "r²SCAN", "program": "dft", "energy_above_hull_meV_per_atom": 12, "magnetic_order": "antiferromagnetic"}, "notes_on_the_results": {"notes": ["With 2% less and more volume (steps of 0.02 in ln V), and the shape and atoms relaxed, in the same magnetic order, the pressure changes by +6.03 and −5.46 GPa, which is a bulk modulus of 287 GPa. Each 1% of volume changes a by 0.33% and c by 0.35%.", "The integral of the spin density's size, which is 1.04 μB per atom, changes by −2.19% when squeezed and by +2.08% when stretched, so d ln m/d ln V is 1.07."]}, "run_times": {"this_property": ["r²SCAN relaxation in a fixed cell, 5 runs (8 atoms, 800 k-points, spin-polarised): from 20 s (2 steps) to 30 s (3 steps) on 16 vCPUs (AMD EPYC), summing to 2.2 min."]}}